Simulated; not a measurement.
{"formula": "Dy2O3", "space_group": "Ia-3", "property": "a dopant's or impurity's charge states, levels and formation energy", "of": {"defect": "interstitial Ar"}, "series": ["Guests between the atoms in Dy2O3 (Ia-3)", "Ar between the atoms in different crystals"], "results": {"r²SCAN": {"method": {"name": "r²SCAN supercell at one k-point, searched from several starting structures in PBEsol, corrected for its size, and set against HSE06's band edges, with the energies of the states that are stable or nearly so from a larger supercell of 160 atoms", "program": "VASP 6.6.1 for the supercells and the alignment of the band edges, and our DFT code for the host's permittivities, gap in HSE06 and competing phases, with our own scripts for the search, the relaxations and the size correction", "known_error": "As it's run here, against 10 measured levels of interstitials (all in Si or Ge), this method was 0.08 eV off on average, or 7% of the gap (18% at worst), where guessing mid-gap is 27% off. Any that it didn't find in the gap (2) count as at its edge. That passed our mark. The tests of the method as it's run here weren't blind: the calculation, and our rules for which values count, were refined after results on those cases had been seen, though nothing was fitted to them. Formation energies were checked only for 8 interstitial 3d metals in Si, and were 0.43 eV (16%) from measured ones on average, and mostly too low.", "formation_energies": "They are VASP's, all lowered by 0.17 eV, which is our DFT code's difference from it on single points at a charge of 0, each with its own elements. That is because VASP's PAW files here are lighter. For these runs in our DFT code, VASP's structures were stretched evenly by 0.67% in length, to its own lattice for this crystal."}, "values": {"host_band_gap_in_HSE06_eV": 5.45, "stable_charges": [0, -1], "further_charges_may_be_stable": true, "transition_levels": [{"charges": "0/-1", "above_valence_band_eV": 5.21, "below_conduction_band_eV": 0.24}], "formation_energy_with_fermi_level_at_valence_band_top_eV": {"0": 4.1, "-1": 9.31, "-2": 14.88}, "formation_energy_with_fermi_level_in_mid_gap_eV": 4.1, "growth_for_these_energies": {"favours_the_defect": "most", "chemical_potentials_from_elements_at_0_K_eV": {"Ar": 0.0}, "in_equilibrium_with": ["elemental Ar"]}, "unpaired_electrons": {"0": 0, "-1": 1}}, "bader_charges": {"method": "Bader's partition of r²SCAN's density in our DFT code, on VASP's structures and spins, in units of e. They are usually much smaller than formal charges. For these runs in our DFT code, VASP's structures were stretched evenly by 0.67% in length, to its own lattice for this crystal.", "by_the_cell's_charge": {"+1": {"guest": -0.05, "nearest_neighbours": [{"element": "Dy", "count": 3, "mean_charge": 2.13, "in_the_perfect_crystal": 2.16}, {"element": "O", "count": 7, "mean_charge": -1.35, "in_the_perfect_crystal": -1.44}]}, "0": {"guest": -0.04, "nearest_neighbours": [{"element": "Dy", "count": 4, "mean_charge": 2.15, "in_the_perfect_crystal": 2.16}, {"element": "O", "count": 6, "mean_charge": -1.43, "in_the_perfect_crystal": -1.44}]}, "−1": {"guest": -0.05, "nearest_neighbours": [{"element": "Dy", "count": 4, "mean_charge": 2.04, "in_the_perfect_crystal": 2.16}, {"element": "O", "count": 6, "mean_charge": -1.43, "in_the_perfect_crystal": -1.44}]}}}, "second_code": {"method": "Our DFT code repeated the stable states in r²SCAN as single points on VASP's structures and spins, with its own PAW files and its own energies of the elements. It then searched each for a lower electronic state, with the spin free and the atoms held. The structures, the band edges, any change in a larger supercell and any hydrogen-like estimate are taken from the first calculation, so those aren't checked. For these runs in our DFT code, VASP's structures were stretched evenly by 0.67% in length, to its own lattice for this crystal.", "levels_above_valence_band": {"(0/−1)": {"VASP_eV": 5.21, "dft_eV": 5.13, "difference_as_percent_of_the_gap": -1.4}}, "formation_energy_from_the_elements_in_mid_gap": {"VASP_eV": 4.27, "dft_eV": 4.1, "difference_as_percent": -4.0}, "search_by_charge": {"+2": "It found no state more than 0.05 eV lower.", "+1": "It found no state more than 0.05 eV lower.", "0": "It found no state more than 0.05 eV lower.", "−1": "It found no state more than 0.05 eV lower."}}}, "HSE06": {"method": {"name": "HSE06 supercell at one k-point, with the atoms relaxed from where r²SCAN left them after a search in PBEsol, and corrected for its size, with r²SCAN's changes of energy in a larger supercell of 160 atoms", "program": "Our DFT code, after the semilocal runs in VASP 6.6.1, with our own scripts for the search, the relaxations and the size correction", "known_error": "As it's run here, against 9 measured levels of interstitials (all in Si or Ge), this method was 0.13 eV off on average, or 12% of the gap (28% at worst), where guessing mid-gap is 26% off. Any that it didn't find in the gap (2) count as at its edge. That missed our pass mark, since it lacked over a fifth of the levels. It gave no value for 1 more. The tests of the method as it's run here weren't blind: the calculation, and our rules for which values count, were refined after results on those cases had been seen, though nothing was fitted to them."}, "values": {"host_band_gap_eV": 5.46, "stable_charges": null, "transition_levels": [{"charges": "+1/0", "above_valence_band_eV": null, "below_conduction_band_eV": null}, {"charges": "0/-1", "above_valence_band_eV": 5.24, "below_conduction_band_eV": 0.22}]}}, "DD-RSH-CAM": {"method": {"name": "DD-RSH-CAM supercell at one k-point, with the atoms relaxed from where r²SCAN left them after a search in PBEsol, and corrected for its size, with r²SCAN's changes of energy in a larger supercell of 160 atoms", "program": "Our DFT code, after the semilocal runs in VASP 6.6.1, with our own scripts for the search, the relaxations and the size correction", "known_error": "As it's run here, against 9 measured levels of interstitials (all in Si or Ge), this method was 0.23 eV off on average, or 20% of the gap (54% at worst), and mostly too high, where guessing mid-gap is 26% off. Any that it didn't find in the gap (2) count as at its edge. That missed our pass mark, since it lacked over a fifth of the levels. It gave no value for 1 more. The tests of the method as it's run here weren't blind: the calculation, and our rules for which values count, were refined after results on those cases had been seen, though nothing was fitted to them."}, "values": {"host_band_gap_eV": 6.73, "stable_charges": null, "transition_levels": [{"charges": "+1/0", "above_valence_band_eV": null, "below_conduction_band_eV": null}, {"charges": "0/-1", "above_valence_band_eV": 6.21, "below_conduction_band_eV": 0.51}, {"charges": "-1/-2", "above_valence_band_eV": 6.51, "below_conduction_band_eV": 0.22}]}}}, "formation_energy_from_the_elements_in_mid_gap": {"about": "The guest comes from its element at 0 K, and any atom that it replaces returns to its own, so no compound limits their chemical potentials. The Fermi level is in the middle of HSE06's gap, and each method has its own lowest charge there. The elements have r²SCAN's structures and magnetic orders in each method, but for weak moments and moves worth under 0.05 eV, and any change that r²SCAN found in a larger supercell is added in each. Unless it's noted otherwise, the r²SCAN and rev-vdW-DF2 values are VASP's, shifted by our DFT code's difference from it on single points in r²SCAN. The HSE06 value comes from the same code and supercells as its levels, with no dispersion forces. The rev-vdW-DF2 value comes from single points in VASP on r²SCAN's structures and spins, at each charge within 0.5 eV of the lowest in r²SCAN. HSE06's and rev-vdW-DF2's formation energies haven't been checked against measurements.", "r²SCAN": {"program": "VASP, shifted towards our DFT code", "charge": 0, "energy_eV": 4.1}, "HSE06": {"no_value": "It isn't settled in this method."}, "rev-vdW-DF2": {"program": "VASP, shifted towards our DFT code", "charge": 0, "energy_eV": 3.85}, "agreement": {"on_the_sign": "they agree", "spread_eV": 0.25, "spread_as_percent_of_the_mean_size": 6}}, "explaining_quantities": {"about": "These are for the first supercell, and the charges that came out stable, except those whose energy is only an estimate. Each functional relaxes from the last one's structure, and stops once it's predicted to gain under 8 meV more (16 in r²SCAN, after its first step), so distances may be a few hundredths of an Å off its own minimum, or still the last one's. One k-point can split bonds that should be equal, by as much as 6% for a soft centre in a narrow gap, and so a splitting of that size doesn't show a real distortion. A guest's move off its site may be false too. Orbitals are Kohn–Sham ones at the supercell's one k-point, which misses the band edges, and count from that functional's own valence-band top with no correction for the cell's charge, so they aren't transition levels. The nearest atoms needn't all be bonded.", "host_band_edges_on_r²SCAN's_structure_with_the_mean_potentials_aligned": {"r²SCAN": {"valence_band_top_eV": 0.0, "conduction_band_bottom_eV": 4.52}, "HSE06": {"valence_band_top_eV": -0.75, "conduction_band_bottom_eV": 4.7}}, "host_static_permittivity_in_r²SCAN_principal_values": [12.7, 12.7, 12.7], "r²SCAN": {"moments_and_shares": "within VASP's atomic spheres", "by_charge": {"+1": {"is_settled": false, "nearest_atoms_Å": {"Dy": [2.52, 2.53, 3.05], "O": [2.69, 2.74, 2.79, 2.85, 2.89, 2.91, 2.93]}, "largest_move_of_a_host_atom_Å": 1.99, "the_cell's_moment_μB": 1, "moment_on_the_guest_μB": 0.0, "highest_filled_orbital": {"eV": 0.08, "percent_on_the_guest": 0}, "lowest_empty_orbital": {"eV": 1.4, "percent_on_the_guest": 0}}, "0": {"no_atom_moved_in_this_functional": true, "nearest_atoms_Å": {"O": [2.55, 2.55, 2.55, 2.59, 2.59, 2.59], "Dy": [2.58, 2.59, 2.59, 2.62]}, "largest_move_of_a_host_atom_Å": 0.16, "the_cell's_moment_μB": 0, "highest_filled_orbital": {"eV": 0.08, "percent_on_the_guest": 2}, "lowest_empty_orbital": {"eV": 4.95, "percent_on_the_guest": 0}}, "-1": {"nearest_atoms_Å": {"O": [2.53, 2.56, 2.6, 2.64, 2.68, 2.88], "Dy": [2.57, 2.6, 2.69, 2.84]}, "largest_move_of_a_host_atom_Å": 0.67, "the_cell's_moment_μB": 1, "moment_on_the_guest_μB": 0.0, "highest_filled_orbital": {"eV": 3.46, "percent_on_the_guest": 0}, "lowest_empty_orbital": {"eV": 4.77, "percent_on_the_guest": 0}}}}, "HSE06": {"moments_and_shares": "Hirshfeld's and Voronoi's, in our DFT code", "by_charge": {"+3": {"is_settled": false, "nearest_atoms_Å": {"O": [2.54, 2.54, 2.54, 2.72, 2.73, 2.73], "Dy": [2.61, 2.76, 2.76, 2.76]}, "largest_move_of_a_host_atom_Å": 0.59, "the_cell's_moment_μB": 3, "moment_on_the_guest_μB": 0.09, "highest_filled_orbital": {"eV": -0.15, "percent_on_the_guest": 0}, "lowest_empty_orbital": {"eV": 1.66, "percent_on_the_guest": 3}}, "+1": {"is_settled": false, "nearest_atoms_Å": {"Dy": [2.53, 2.53, 3.06], "O": [2.68, 2.73, 2.78, 2.83, 2.87, 2.9, 2.93]}, "largest_move_of_a_host_atom_Å": 1.97, "the_cell's_moment_μB": 1, "moment_on_the_guest_μB": 0.0, "highest_filled_orbital": {"eV": 0.08, "percent_on_the_guest": 0}, "lowest_empty_orbital": {"eV": 2.71, "percent_on_the_guest": 0}}, "0": {"is_settled": false, "nearest_atoms_Å": {"O": [2.55, 2.55, 2.55, 2.59, 2.59, 2.59], "Dy": [2.59, 2.59, 2.59, 2.62]}, "largest_move_of_a_host_atom_Å": 0.16, "the_cell's_moment_μB": 0, "highest_filled_orbital": {"eV": 0.08, "percent_on_the_guest": 2}, "lowest_empty_orbital": {"eV": 5.92, "percent_on_the_guest": 1}}, "-1": {"is_settled": false, "nearest_atoms_Å": {"O": [2.52, 2.55, 2.59, 2.63, 2.67, 2.87], "Dy": [2.56, 2.6, 2.68, 2.83]}, "largest_move_of_a_host_atom_Å": 0.67, "the_cell's_moment_μB": 1, "moment_on_the_guest_μB": 0.01, "highest_filled_orbital": {"eV": 4.0, "percent_on_the_guest": 0}, "lowest_empty_orbital": {"eV": 5.77, "percent_on_the_guest": 1}}}}, "DD-RSH-CAM": {"moments_and_shares": "Hirshfeld's and Voronoi's, in our DFT code", "by_charge": {"+3": {"is_settled": false, "nearest_atoms_Å": {"O": [2.45, 2.45, 2.45, 2.73, 2.73, 2.73], "Dy": [2.64, 2.78, 2.78, 2.78]}, "largest_move_of_a_host_atom_Å": 0.64, "the_cell's_moment_μB": 3, "moment_on_the_guest_μB": 0.12, "highest_filled_orbital": {"eV": -0.16, "percent_on_the_guest": 0}, "lowest_empty_orbital": {"eV": 3.72, "percent_on_the_guest": 4}}, "+1": {"is_settled": false, "nearest_atoms_Å": {"Dy": [2.53, 2.53, 3.05], "O": [2.68, 2.73, 2.79, 2.84, 2.84, 2.9, 2.93]}, "largest_move_of_a_host_atom_Å": 1.93, "the_cell's_moment_μB": 1, "moment_on_the_guest_μB": 0.0, "highest_filled_orbital": {"eV": 0.06, "percent_on_the_guest": 0}, "lowest_empty_orbital": {"eV": 4.86, "percent_on_the_guest": 1}}, "0": {"is_settled": false, "nearest_atoms_Å": {"O": [2.54, 2.54, 2.54, 2.58, 2.58, 2.59], "Dy": [2.59, 2.59, 2.59, 2.62]}, "largest_move_of_a_host_atom_Å": 0.15, "the_cell's_moment_μB": 0, "highest_filled_orbital": {"eV": 0.08, "percent_on_the_guest": 2}, "lowest_empty_orbital": {"eV": 7.23, "percent_on_the_guest": 1}}, "-1": {"is_settled": false, "nearest_atoms_Å": {"O": [2.52, 2.55, 2.58, 2.62, 2.67, 2.86], "Dy": [2.56, 2.6, 2.68, 2.82]}, "largest_move_of_a_host_atom_Å": 0.66, "the_cell's_moment_μB": 1, "moment_on_the_guest_μB": 0.0, "highest_filled_orbital": {"eV": 4.5, "percent_on_the_guest": 0}, "lowest_empty_orbital": {"eV": 7.09, "percent_on_the_guest": 1}}, "-2": {"is_settled": false, "nearest_atoms_Å": {"O": [2.5, 2.56, 2.58, 2.61, 2.68, 2.91], "Dy": [2.56, 2.6, 2.69, 2.86]}, "largest_move_of_a_host_atom_Å": 0.73, "the_cell's_moment_μB": 0, "highest_filled_orbital": {"eV": 5.13, "percent_on_the_guest": 0}, "lowest_empty_orbital": {"eV": 7.3, "percent_on_the_guest": 0}}}}}, "structure": {"host": {"relaxed_in": "r²SCAN", "relaxed_by": "VASP 6.6.1", "cell": {"a": 10.599}, "sites": [["Dy", "8a", 0, 0, 0], ["Dy", "24d", 0.2823, 0, 0.25], ["O", "48e", 0.0986, 0.1412, 0.6295]], "starting_structure": "a calculated one from the Materials Project"}, "defect_in_r²SCAN": {"supercell_vectors_Å": [[0.0, 0.0, -10.599], [0.0, 10.599, 0.0], [10.599, 0.0, 0.0]], "the_16_nearest_atoms_from_the_guest_by_charge_Å": {"+2, not settled": [["Dy", 1.45, -0.47, -2.06], ["Dy", -2.2, -0.58, 1.24], ["O", -0.39, -1.48, 2.18], ["O", -1.63, 1.85, 1.05], ["O", 2.53, 0.96, -0.62], ["Dy", 1.26, 2.41, 0.76], ["O", 2.14, -1.92, -0.4], ["Dy", -1.63, 1.92, -1.7], ["O", 0.04, 1.06, -2.94], ["O", -0.28, -1.79, -2.67], ["O", 2.11, 1.04, 2.28], ["O", -3.17, 0.97, -0.26], ["O", -2.71, -1.85, -0.53], ["O", -0.31, 3.36, -0.59], ["Dy", 1.07, -3.1, 1.31], ["Dy", 3.4, -0.45, 0.98]], "+1, not settled": [["Dy", -1.9, -0.2, -1.65], ["Dy", 1.48, -0.4, 2.01], ["O", 2.35, 1.13, 0.65], ["O", -0.25, 1.5, -2.28], ["O", -2.59, 1.02, 0.16], ["O", 2.23, -1.75, 0.28], ["O", -2.52, -1.41, 0.13], ["O", -0.16, -1.46, -2.51], ["O", -0.01, 1.11, 2.71], ["Dy", 1.42, 2.48, -1.05], ["Dy", 0.81, -2.91, -1.09], ["Dy", -1.55, 2.47, 1.62], ["O", -0.11, -1.74, 2.94], ["O", -0.19, 3.53, 0.12], ["O", 2.63, 0.96, -2.28], ["Dy", -1.67, -2.87, 1.66]], "0": [["O", -0.04, -0.46, 2.51], ["O", -0.46, 2.51, -0.04], ["O", 2.51, -0.03, -0.47], ["Dy", 1.28, 1.65, -1.52], ["Dy", 1.65, -1.52, 1.28], ["Dy", -1.52, 1.28, 1.65], ["O", -0.04, -2.59, 0.09], ["O", -2.59, 0.09, -0.04], ["O", 0.08, -0.04, -2.59], ["Dy", -1.52, -1.51, -1.51], ["O", 2.83, 0.03, 2.47], ["O", 0.03, 2.48, 2.83], ["O", 2.47, 2.83, 0.03], ["O", -0.4, -2.93, -2.81], ["O", -2.94, -2.8, -0.4], ["O", -2.81, -0.39, -2.94]], "-1": [["O", -0.48, -0.47, 2.44], ["O", 2.36, 0.18, -0.98], ["Dy", 0.93, 1.68, -1.71], ["Dy", 1.03, -1.88, 1.47], ["O", -0.87, 2.45, -0.16], ["O", -0.46, -2.6, -0.09], ["O", -0.3, -0.06, -2.66], ["Dy", -1.87, 1.19, 1.52], ["Dy", -1.83, -1.5, -1.57], ["O", -2.87, 0.02, -0.15], ["O", 2.37, -0.11, 2.3], ["O", 2.09, 2.82, -0.09], ["O", -0.33, 2.39, 2.72], ["Dy", 3.46, 1.12, 0.7], ["O", 2.4, -2.94, -0.06], ["Dy", 0.84, 0.79, 3.77]]}}}, "notes": {"on all the methods": ["Where this defect is positive or negative, the Ar atom itself probably stays neutral, and the carriers lie mostly on the host's atoms, so those levels aren't Ar's own. It wasn't tested whether the same distortion would hold them without the Ar, and no barrier to it was calculated.", "Charges from +4 to −2 were calculated, in a supercell of 80 atoms whose images lie 10.6 Å apart. There, at one mean-value k-point, away from Γ, VASP relaxed 183 defect structures with PBEsol, and then, with r²SCAN, the best at each charge that the defect held. A relaxation stops, often at its first step in the second functional, once it is predicted to gain under 4 meV more in the first or 8 meV in the second (16 after its first step), and that gain is counted. One that runs out of steps may have up to 50 meV left. The size correction (after Kumagai and Oba) uses a static permittivity of 12.7. Of the structures in PBEsol, 132 began from random places, at charges of +3, +2, +1, 0, −1 and −2, and eleven of these came to no usable end. An earlier best structure at each such charge was also relaxed further in PBEsol, towards a tolerance of 0.2 meV. Where PBEsol left other forms near the best there, the lowest few were relaxed in r²SCAN too. Last, eleven in PBEsol began from the best structure of a nearby charge. That stage, with its finds carried to nearby charges, lowered the first supercell's own state by 1.04 eV at +2 and 0.68 eV at +1.", "Only its likeliest places and some random ones were calculated, so a lower one may have been missed.", "A guest that takes a host atom's site, and leaves that atom between the others, can count as this defect too, but the search often misses such forms. The values aren't compared with those of the two as separate defects, which may cost less.", "Only the nearest neighbours are listed, so longer bonds may be left out.", "Every value leaves out spin–orbit coupling, which in r²SCAN narrows the host's gap by 0.02 eV (0%).", "The host was relaxed with its symmetry kept. On a coarser k-mesh that both codes took, VASP's gap with the supercell's PAW files differs from our DFT code's in HSE06 by +0.041 eV (+0.7%), and in DD-RSH-CAM by +0.044 eV (+0.7%). The conduction-band bottom is set by our DFT code's gap, so depths below it from VASP's cells would change by as much against VASP's own.", "DD-RSH-CAM's share of exact exchange comes from the electronic permittivity in r²SCAN, and wasn't made self-consistent. Fitted to the screening in the random-phase approximation on r²SCAN's bands, its inverse range is 1.41 Å⁻¹.", "The search can still miss a lower structure. In 91 settled defects of a random sample, twelve further random starting structures at each charge that they held lowered the least energy at some Fermi level by over 0.1 eV in 11, in r²SCAN's first supercell. The median of those falls was 0.4 eV (17% of the gap), and the largest 1.9 eV. Counting unstable charges too, 27 of 424 states fell by over 0.1 eV. This record's search had one more round than was tested there, and how often that still misses a structure wasn't measured.", "Our DFT code ran the hybrids, and any G₀W₀, on VASP's lattice, where its own r²SCAN has this crystal under a pressure of 3.3 GPa. ", "To scale any error here, 0.1 eV is 1.8% of this crystal's gap in HSE06. The tests and other runs of ours that the methods' notes cite mostly used earlier builds of the programs."], "on r²SCAN": ["Aligned by the mean electrostatic potential, HSE06's valence-band top lies 0.75 eV below r²SCAN's, and its conduction-band bottom 0.18 eV above r²SCAN's, whose gap is 4.52 eV with the supercell's settings. The 4f electrons of Dy are held in the core, so any band edge, level or trapping that they would bring is left out. Unless it is said below, a deep level stays put while those edges move, so its depth changes by that edge's shift.", "With r²SCAN, VASP also relaxed the states that are stable or nearly so in a larger supercell, of 160 atoms whose images lie 15.0 Å apart, and corrected them likewise. That changed their energies by 0.00 eV at +2, −0.01 eV at +1, −0.06 eV at 0, −0.07 eV at −1 and −0.09 eV at −2. The results include those changes, while the structures and the relaxation that follows a capture are the first cell's. Any other charge takes the change of the nearest one that was repeated. Counting from the valence-band top, the first cell alone gave (+2/+1) at 0.15 eV; (+1/0) at 0.67 eV; (0/−1) at 5.22 eV. Not all of that is settled.", "At a charge of +1, with one unpaired electron and 57% of the atoms' spin on one O, it has 3 Dy at 2.52 to 3.05 Å and 7 O at 2.69 to 2.93 Å, and one O atom has moved 2.0 Å away from it.", "The following capture's numbers are only for information, and aren't settled, since the energy of one of its two charges isn't. At a charge of +1 the defect can capture an electron from the conduction-band bottom, which frees 4.82 eV. Of that relaxation, 0.28 eV is the correction for the cell's size, mostly for the ions' polarisation beyond it. The motion and its forces are only those within the cell. An atom moves by 1.5 Å or more, even to the nearest copy of the final structure. Any error in HSE06's gap passes into these energies. So this capture's relaxation probably includes a step from one well to another, which one pair of parabolas doesn't describe, and no phonon energy, Huang–Rhys factor, barrier or width is given.", "At a charge of +2 the last hole lies on the host, is repelled by the defect, and is bound by less than the valence-band top moves from r²SCAN to HSE06, so that charge isn't counted. At a charge of +1, but for the move of the valence-band top to HSE06's, holes are bound hardly more deeply than in the perfect crystal, if at all, and may lie on the host. So that charge isn't counted. Whether a charge more positive than 0 is stable isn't known, since that turns on an energy that this method can't give.", "These numbers aren't settled, and are only for information. With the Fermi level at the valence-band top, the formation energy came out at 4.77 eV at a charge of +3, 3.34 eV at +2 and 3.47 eV at +1. Counted from the valence-band top, the runs put the level (+2/+1) at 0.13 eV and the level (+1/0) at 0.63 eV.", "HSE06 often makes so wide a gap too narrow, by a few tenths of an eV or, in the widest, by over 2 eV, so levels may lie further from one edge or both than is given, and one just inside the true gap may be missed. The edges' error also passes into the formation energies of charged states, and of those with a shallow or localised carrier.", "The chemical potentials rest on energies at 0 K in r²SCAN, by our DFT code, of the elements, the host and any competing phases, each relaxed within its symmetry and searched for lower magnetic states in small cells. Those phases were picked from lists of known and predicted crystals by earlier calculations and learned potentials' estimates, so one may have been missed. Unmeasured cells that seem to be only the host with a little of the guest weren't counted.", "In our DFT code's runs too the 4f electrons of Dy were held in the core, which can put a potential that is counted from the metal some tenths of an eV off.", "Between the charges +2 and +1 this Ar's Bader charge changes by only 0.01 e, so the carriers that make that difference probably lie mostly on the host's atoms.", "Between the charges +1 and 0 this Ar's Bader charge changes by only 0.01 e, so the carriers that make that difference probably lie mostly on the host's atoms.", "Between the charges 0 and −1 this Ar's Bader charge changes by only 0.01 e, so the carriers that make that difference probably lie mostly on the host's atoms.", "At a charge of +2 it has in effect taken one O's site in the first supercell, so the atom without a site is the host's.", "At a charge of +1 it has pushed one O so far that it may have taken that atom's site, and left that atom as the interstitial. The two may then cost less apart."], "on HSE06": ["Our DFT code then relaxed the perfect cell and six of the defect's structures in HSE06, on the same lattice. The perfect cell's atoms hardly moved. The valence-band top and the gap of 5.46 eV are HSE06's by our DFT code for the crystal's own cell, whose atoms were relaxed likewise, but on a k-mesh and with its symmetry kept. That widened the gap by 0.01 eV. The 4f electrons of Dy are held in the core, so any band edge, level or trapping that they would bring is left out.", "The study in r²SCAN has these doubts. At a charge of +2 the last hole lies on the host, is repelled by the defect, and is bound by less than the valence-band top moves from r²SCAN to HSE06, so that charge isn't counted. At a charge of +1, but for the move of the valence-band top to HSE06's, holes are bound hardly more deeply than in the perfect crystal, if at all, and may lie on the host. So that charge isn't counted. Whether a charge more positive than 0 is stable isn't known, since that turns on an energy that this method can't give. The hybrid started only from its structures, so a level beside a charge of +1 isn't settled here either.", "A charge of +3 isn't counted, since its last carriers may belong to the host, and stay near the defect only in so small a cell. But it may be a real state of the defect.", "At each structure's end our DFT code searched for a lower electronic state, with the net spin free. The atoms were held in that search, so it can miss a state that is lower only once they have moved. For the states that count it found none more than 0.03 eV lower.", "With r²SCAN, VASP also relaxed the states that are stable or nearly so in a larger supercell, of 160 atoms whose images lie 15.0 Å apart, and corrected them likewise. That changed their energies by 0.00 eV at +2, −0.01 eV at +1, −0.06 eV at 0, −0.07 eV at −1 and −0.09 eV at −2. HSE06 wasn't run in that cell, and its energies at those charges are given the same changes. Any other charge takes the change of the nearest one that was repeated.", "As the Fermi level rises through the gap, the defect's charge seems to go from +3 to +1, then 0, then −1. (+3/+1) isn't settled, and came out 0.13 eV above the valence-band top and 5.33 eV below the conduction-band bottom. It takes more than one electron at once (negative U), and there the charge +2 lies 0.12 eV higher. (+1/0) isn't settled, and came out 0.48 eV above the valence-band top and 4.98 eV below the conduction-band bottom. (0/−1) lies 5.24 eV above the valence-band top and 0.22 eV below the conduction-band bottom.", "Counting from the valence-band top, the study from r²SCAN's energies, in HSE06's gap of 5.45 eV on r²SCAN's structure, has (+2/+1) at 0.13 eV; (+1/0) at 0.63 eV; (0/−1) at 5.21 eV. Not all of that study's levels are settled.", "At a charge of −1, with one unpaired electron and 62% of the atoms' spin on three Dy, it has 6 O at 2.52 to 2.87 Å and 4 Dy at 2.56 to 2.83 Å. At a charge of +3, with three unpaired electrons and 89% of the atoms' spin on six O, it has 6 O at 2.54 to 2.73 Å and 4 Dy at 2.61 to 2.76 Å.", "The defect's own relaxation in HSE06 gained 0.57 eV at +3, 0.03 eV at +2, 0.02 eV at +1, 0.00 eV at 0, 0.01 eV at −1 and 0.02 eV at −2.", "The following capture's numbers are only for information, and aren't settled, since its level isn't. At a charge of +1 the defect can capture an electron from the conduction-band bottom, which frees 4.98 eV. The atoms then rearrange, by 13.7 amu^½ Å in mass-weighted distance, and give 2.23 eV to phonons, so the emission peaks at 2.75 eV. Of that relaxation, 0.29 eV is the correction for the cell's size, mostly for the ions' polarisation beyond it. The motion and its forces are only those within the cell. An atom moves by 1.5 Å or more, even to the nearest copy of the final structure. Any error in HSE06's gap passes into these energies. So this capture's relaxation probably includes a step from one well to another, which one pair of parabolas doesn't describe, and no phonon energy, Huang–Rhys factor, barrier or width is given.", "That near the valence-band top, and at so high a charge, (+3/+1) may not lie in the gap at all, given the error of the correction for the cell's size.", "HSE06 often makes so wide a gap too narrow, by a few tenths of an eV or, in the widest, by over 2 eV, so levels may lie further from one edge or both than is given, and one just inside the true gap may be missed.", "The search can miss holes that are trapped on separate anions, and the hybrid was given a further start for them only where its notes say so, on one choice of atoms. So a state with several holes may lie lower than any here, by some tenths of an eV or more, which would move or add levels on the valence band's side.", "At a charge of +1 it has pushed one O so far that it may have taken that atom's site, and left that atom as the interstitial. The two may then cost less apart."], "on DD-RSH-CAM": ["Our DFT code then relaxed the perfect cell and six of the defect's structures in DD-RSH-CAM, on the same lattice. The perfect cell's atoms hardly moved. The valence-band top and the gap of 6.73 eV are DD-RSH-CAM's by our DFT code for the crystal's own cell, whose atoms were relaxed likewise, but on a k-mesh and with its symmetry kept. That narrowed the gap by 0.01 eV. The 4f electrons of Dy are held in the core, so any band edge, level or trapping that they would bring is left out. DD-RSH-CAM's share of exact exchange falls from 100% at short range to 25% at long range, which is the inverse of the crystal's electronic permittivity, and is half way between at 0.3 Å.", "The study in r²SCAN has these doubts. At a charge of +2 the last hole lies on the host, is repelled by the defect, and is bound by less than the valence-band top moves from r²SCAN to HSE06, so that charge isn't counted. At a charge of +1, but for the move of the valence-band top to HSE06's, holes are bound hardly more deeply than in the perfect crystal, if at all, and may lie on the host. So that charge isn't counted. Whether a charge more positive than 0 is stable isn't known, since that turns on an energy that this method can't give. The hybrid started only from its structures, so a level beside a charge of +1 isn't settled here either.", "A charge of +3 isn't counted, since its last carriers may belong to the host, and stay near the defect only in so small a cell. But it may be a real state of the defect.", "At each structure's end our DFT code searched for a lower electronic state, with the net spin free. The atoms were held in that search, so it can miss a state that is lower only once they have moved. For the states that count it found none more than 0.03 eV lower.", "With r²SCAN, VASP also relaxed the states that are stable or nearly so in a larger supercell, of 160 atoms whose images lie 15.0 Å apart, and corrected them likewise. That changed their energies by 0.00 eV at +2, −0.01 eV at +1, −0.06 eV at 0, −0.07 eV at −1 and −0.09 eV at −2. DD-RSH-CAM wasn't run in that cell, and its energies at those charges are given the same changes. Any other charge takes the change of the nearest one that was repeated.", "As the Fermi level rises through the gap, the defect's charge seems to go from +3 to +1, then 0, then −1, then −2. (+3/+1) isn't settled, and came out 1.22 eV above the valence-band top and 5.50 eV below the conduction-band bottom. It takes more than one electron at once (negative U), and there the charge +2 lies 0.31 eV higher. (+1/0) isn't settled, and came out 1.55 eV above the valence-band top and 5.17 eV below the conduction-band bottom. (0/−1) lies 6.21 eV above the valence-band top and 0.51 eV below the conduction-band bottom. (−1/−2) lies 6.51 eV above the valence-band top and 0.22 eV below the conduction-band bottom.", "Counting from the valence-band top, the study from r²SCAN's energies, in HSE06's gap of 5.5 eV, has (+2/+1) at 0.13 eV; (+1/0) at 0.63 eV; (0/−1) at 5.21 eV. That puts (+2/+1) 5.32 eV, (+1/0) 4.82 eV and (0/−1) 0.24 eV below HSE06's conduction-band bottom. Not all of that study's levels are settled.", "At a charge of −2, it has 6 O at 2.50 to 2.91 Å and 4 Dy at 2.56 to 2.86 Å, and one O atom has moved 0.7 Å away from it. At a charge of +3, with three unpaired electrons and 81% of the atoms' spin on three O, it has 6 O at 2.45 to 2.73 Å and 4 Dy at 2.64 to 2.78 Å.", "The defect's own relaxation in DD-RSH-CAM gained 1.42 eV at +3, 0.06 eV at +2, 0.06 eV at +1, 0.00 eV at 0, 0.02 eV at −1 and 0.02 eV at −2.", "The following capture's numbers are only for information, and aren't settled, since its level isn't. At a charge of +1 the defect can capture an electron from the conduction-band bottom, which frees 5.17 eV. The atoms then rearrange, by 13.6 amu^½ Å in mass-weighted distance, and give 2.38 eV to phonons, so the emission peaks at 2.80 eV. Of that relaxation, 0.30 eV is the correction for the cell's size, mostly for the ions' polarisation beyond it. The motion and its forces are only those within the cell. An atom moves by 1.5 Å or more, even to the nearest copy of the final structure. Any error in DD-RSH-CAM's gap passes into these energies. So this capture's relaxation probably includes a step from one well to another, which one pair of parabolas doesn't describe, and no phonon energy, Huang–Rhys factor, barrier or width is given.", "That near the conduction-band bottom, and at so high a charge, (−1/−2) may not lie in the gap at all, given the error of the correction for the cell's size.", "In our tests on oxides of Zn, Cd or main-group metals, DD-RSH-CAM's gap was usually wider than the measured one, in nine of them by 0.7 eV on average. So this gap may be too wide, and levels may lie nearer one edge or both than is given.", "The search can miss holes that are trapped on separate anions, and the hybrid was given a further start for them only where its notes say so, on one choice of atoms. So a state with several holes may lie lower than any here, by some tenths of an eV or more, which would move or add levels on the valence band's side."]}, "run_times": ["HSE06 single point, with a search for lower states, in our DFT code, 2 runs (80 to 81 atoms): 187 to 390 s each on 8 vCPUs (AMD EPYC).", "HSE06 relaxation, with a search for lower states, in our DFT code, 8 runs (80 to 81 atoms): 262 to 4,572 s each on 8 vCPUs (AMD EPYC, Intel Xeon).", "HSE06 band edges of the host in our DFT code (40 atoms): 62 s on 16 vCPUs (AMD EPYC).", "HSE06 relaxation of the host's own cell in our DFT code (40 atoms): 125 s on 8 vCPUs (AMD EPYC).", "HSE06 band edges of the host in our DFT code (40 atoms): 200 s on 8 vCPUs (Intel Xeon).", "DD-RSH-CAM single point, with a search for lower states, in our DFT code, 2 runs (80 to 81 atoms): 230 to 574 s each on 8 vCPUs (AMD EPYC).", "DD-RSH-CAM relaxation, with a search for lower states, in our DFT code, 8 runs (80 to 81 atoms): 232 to 3,726 s each on 8 vCPUs (AMD EPYC, Intel Xeon).", "DD-RSH-CAM band edges of the host in our DFT code (40 atoms): 78 s on 16 vCPUs (AMD EPYC).", "DD-RSH-CAM relaxation of the host's own cell in our DFT code (40 atoms): 244 s on 8 vCPUs (AMD EPYC).", "DD-RSH-CAM band edges of the host in our DFT code (40 atoms): 572 s on 8 vCPUs (Intel Xeon).", "HSE06 single point of a reference in our DFT code (1 atoms): 6 s on 8 vCPUs (AMD EPYC).", "r²SCAN single point, with a search for lower states, in our DFT code, 5 runs (80 to 81 atoms): 53 to 485 s each on 8 vCPUs (AMD EPYC, Intel Xeon).", "r²SCAN single point of a reference in our DFT code (1 atoms): 6 s on 8 vCPUs (Intel Xeon).", "G₀W₀ of the host in our DFT code (40 atoms): 27 s on 16 vCPUs (Intel Xeon).", "G₀W₀ of a doped supercell in our DFT code (81 atoms): 84 s on 16 vCPUs (AMD EPYC)."]}